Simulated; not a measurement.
{"formula": "Y2HfO5", "space_group": "Cmcm", "property": "Seebeck coefficient against doping and temperature", "of": {"carriers": "holes"}, "method": {"name": "Boltzmann equation at a constant relaxation time, on HSE06's bands with spin–orbit coupling, as our own script fitted them to its levels and r²SCAN's", "program": "The DFT code and BoltzTraP2 26.3.1", "known_error": "In our only tests with gaps over 1 eV in r²SCAN, on three oxides and TiCoSb, whose gaps reach 2.2 eV, it fell short of all 14 measured coefficients, typically by a third. Our checks add no k-points between the lines that a note describes, so a value can occasionally be off by several times what they show, above all where many bands cross near an edge, as in a supercell."}, "notes": ["Each mass is that of one parabolic band with as many holes and the same conductivity or Seebeck coefficient.", "The values without an axis are for grains of all orientations side by side.", "While one sign of carrier conducts, the coefficient depends on how the relaxation time changes with energy, and not on its length. The second set of values has scattering in proportion to the density of states, which in doped crystals missed measurements by more, nearly always falling short, and sometimes had the wrong sign.", "Doping only moves the Fermi level in the static crystal's bands, which is crude at 10²¹ per cm³. Phonon drag and polarons are left out, and whether the crystal can be so doped or so heated isn't calculated.", "The remaining notes are on the crystal's structure and ground state.", "The gap in r²SCAN is typically 20 to 30% too narrow, by our tests."], "caution": "Some of these results are doubtful; see the notes after them.", "structure": {"cell": {"a": 4.091, "b": 11.187, "c": 10.835}, "sites": [["Y", "8f", 0, 0.1395, 0.0662], ["Hf", "4c", 0, 0.8232, 0.25], ["O", "4c", 0, 0.2654, 0.25], ["O", "8f", 0, 0.0486, 0.6191], ["O", "8f", 0, 0.2909, 0.5875]], "relaxed_in": "r²SCAN", "starting_structure": "a calculated one from the Materials Project"}, "values": {"net_doping_per_cm3": [1e+18, 1e+19, 1e+20, 1e+21], "seebeck_coefficient_microvolt_per_K": {"300 K": [647, 450, 257, 103], "600 K": [749, 551, 354, 171], "900 K": [801, 603, 405, 213]}, "seebeck_coefficient_with_scattering_by_density_of_states_microvolt_per_K": {"300 K": [582, 384, 192, 42], "600 K": [680, 481, 285, 109], "900 K": [738, 540, 342, 154]}, "seebeck_coefficient_by_axis_microvolt_per_K": {"a": {"300 K": [631, 433, 239, 78], "600 K": [734, 536, 340, 164], "900 K": [808, 609, 412, null]}, "b": {"300 K": [625, 427, 233, 61], "600 K": [709, 510, 314, 130], "900 K": [775, 577, 380, 194]}, "c": {"300 K": [658, 461, 269, 116], "600 K": [760, 562, 365, 179], "900 K": [804, 606, 408, 213]}}, "conductivity_over_relaxation_time_1e18_per_ohm_m_s": {"300 K": [0.014, 0.14, 1.4, 11], "600 K": [0.011, 0.1, 1.0, 9.1], "900 K": [0.0081, 0.081, 0.8, 7.3]}, "conductivity_over_relaxation_time_by_axis_1e18_per_ohm_m_s": {"a": {"300 K": [0.0073, 0.073, 0.69, 4.7], "600 K": [0.0047, 0.047, 0.46, 3.7], "900 K": [0.0035, 0.035, 0.35, null]}, "b": {"300 K": [0.008, 0.08, 0.76, 4.8], "600 K": [0.0046, 0.046, 0.44, 3.3], "900 K": [0.003, 0.03, 0.29, 2.5]}, "c": {"300 K": [0.027, 0.27, 2.6, 24], "600 K": [0.022, 0.22, 2.2, 20], "900 K": [0.018, 0.18, 1.8, 16]}}, "fermi_level_below_the_valence_band_top_eV": {"300 K": [-0.13, -0.07, -0.01, 0.09], "600 K": [-0.33, -0.21, -0.09, 0.05], "900 K": [-0.55, -0.37, -0.19, 0.0]}, "conductivity_mass_in_electron_masses": {"300 K": [2.0, 2.0, 2.1, 2.6], "600 K": [2.7, 2.7, 2.7, 3.1], "900 K": [3.5, 3.5, 3.5, 3.9]}, "seebeck_mass_in_electron_masses": {"300 K": [3.3, 3.3, 3.3, 3.7], "600 K": [3.6, 3.6, 3.6, 3.7], "900 K": [3.6, 3.6, 3.6, 3.6]}, "highest_power_factor_over_relaxation_time_1e10_W_per_m_K2_s": {"300 K": 12, "600 K": 27, "900 K": 33}, "doping_at_that_power_factor_per_cm3": {"300 K": 5e+20, "600 K": 1e+21, "900 K": 1e+21}, "seebeck_coefficient_at_that_power_factor_microvolt_per_K": {"300 K": 139, "600 K": 171, "900 K": 213}, "gap_of_these_bands_eV": 5.79}, "ground_state": {"method": "r²SCAN", "program": "dft", "energy_above_hull_meV_per_atom": 50, "magnetic_order": "none"}, "notes_on_the_results": {"notes": ["The bands are r²SCAN's, corrected by a fit to HSE06's own levels at 41 k-points. Near the edges the fit misses a point that is left out of it by about 3 meV, on average.", "The bands have a gap of 5.79 eV, against a gap of 4.75 eV in r²SCAN with spin–orbit coupling.", "Within 0.3 eV of their top, the valence bands have maxima at a point near k = (0.33, 0, 0) (2 valleys) and at Γ (one valley, 0.17 eV lower). Here k is in the reciprocal axes of the conventional cell. Valleys with a barrier of under 15 meV between them count as one. Where two bands cross, the interpolation can make the crossing look like a valley.", "The sums count the calculated bands' states within 1.2 eV of the band edges, with BoltzTraP2's limit on the Fermi function's argument (fd._FD_XMAX) set to 60. For the second set, our script finds the mean squared velocity at each energy in bins of 0.005 meV, on up to eight randomly shifted k-meshes.", "BoltzTraP2 interpolated the bands from 436 k-points that symmetry leaves distinct, and misses further points near the edges by about 1 meV. The crystal's lattice planes lie up to 10.8 Å apart, so each k-point near a band edge was put on a line of 12 across the zone, at right angles to those planes. As a check, the sums were repeated with lines of half as many, and with a Fourier series that is smoother from one line to the next, each time with other random shifts. That changes the given tables of Seebeck coefficients and conductivities by 5% or less, with a coefficient's size taken as at least 86 μV/K and at most 500. Any that it changes by over 5%, or doesn't give, is null, as is an axis's coefficient wherever its conductivity is. So is any mass or power factor that rests on one, or itself changes by over 10%, or whose best doping isn't settled.", "The highest power factor is sought among the dopings of 10¹⁷ to 10²¹ per cm³ that give the coefficient the carriers' own sign, and leave the Fermi level within 0.5 eV of the gap. At 600 and 900 K it is still rising at one of those limits.", "The remaining notes are on the crystal's structure and ground state.", "Another structure of this formula, one from the Materials Project in space group Pnma, lies 18 meV per atom below the crystal."]}, "run_times": {"this_property": ["r²SCAN+SOC single point with band energies, 5 runs (16 atoms, 48 k-points): from 13 s (bands at 11 k-points) to 35 s (bands at 74 k-points) on 16 vCPUs (AMD EPYC), summing to 2.1 min.", "Gaussian-process model of a hybrid's correction to the bands, 3 runs: 2 to 3 s each on 4 vCPUs (Intel Xeon), summing to 7 s.", "HSE06+SOC single point with band energies, 3 runs (16 atoms, 24 k-points, light settings): from 55 s (bands at 9 k-points) to 69 s (bands at 12 k-points) on 32 vCPUs (AMD EPYC), summing to 3.0 min.", "r²SCAN+SOC single point with band energies, 3 runs (16 atoms, 48 k-points): from 98 s to 1.9 min (both of those: bands at 89 k-points) on 16 vCPUs (Intel Xeon), summing to 5.3 min.", "BoltzTraP2, band interpolation and Boltzmann transport, 3 runs (16 atoms, 15 bands): from 33 s to 38 s (both of those: 436 irreducible k-points) on 4 vCPUs, summing to 1.8 min.", "BoltzTraP2, band interpolation and search for valleys (16 atoms, 15 bands, 174 irreducible k-points): 5 s on 4 vCPUs (AMD EPYC).", "Together these used 3.7 vCPU-hours."]}}